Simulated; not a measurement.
{"formula": "InSbS3", "space_group": "Pnma", "property": "vacancy", "of": {"defect": "S vacancy", "site": ["S", "4c", 0.3095, 0.25, 0.2082], "charge": 0}, "method": {"name": "r²SCAN+rVV10 supercell, relaxed in a fixed cell", "program": "dft", "known_error": "In 25 pure metals the vacancy's energy was 0.3 eV from the measured one on average and up to 1.1 eV off, and five vacancies other than O's in compounds with a gap were 0.2 to 1.1 eV too low; no alloy or metallic compound was checked, and of magnetic compounds only two oxides, whose O vacancies were 0.3 and 0.9 eV too high."}, "notes": ["It is in a supercell of 60 atoms that repeats every 10.1 Å.", "In the compound the chemical potential of S is at most its element's, and wherever it is lower, the vacancy costs less by as much.", "Only the neutral defect was calculated, though in a crystal with a gap a charged one may cost less.", "An element's sites are numbered in the order in which the structure lists them.", "The values leave out spin–orbit coupling.", "The remaining notes are on the crystal's structure and ground state.", "The gap in r²SCAN+rVV10 is typically 20 to 30% too narrow, by our tests."], "caution": "The crystal's structure or ground state is in some doubt; see the notes after the results.", "structure": {"cell": {"a": 9.325, "b": 3.824, "c": 13.277}, "sites": [["In", "4c", 0.1526, 0.25, 0.0438], ["Sb", "4c", 0.0268, 0.25, 0.6505], ["S", "4c", 0.001, 0.25, 0.8833], ["S", "4c", 0.1587, 0.25, 0.484], ["S", "4c", 0.3095, 0.25, 0.2082]], "relaxed_in": "r²SCAN+rVV10", "starting_structure": "a calculated one from the Materials Project"}, "values": {"formation_energy_with_its_atom_put_in_its_element_eV": 2.06, "the_same_with_no_atom_moved_eV": 2.32, "element_as": "orthorhombic S₈ (space group Fddd)", "change_of_net_moment_muB": 0.0}, "ground_state": {"method": "r²SCAN+rVV10", "program": "dft", "energy_above_hull_meV_per_atom": 0, "magnetic_order": "none"}, "notes_on_the_results": {"notes": ["Of the sites that DFT relaxed, the cheapest is S3.", "Relaxing moves the nearest atoms: 2 Sb by 0.15 Å inwards on average; 1 In by 0.15 Å outwards. The only distance that shortens by 0.4 Å or more, to under 3.6 Å, is Sb–Sb, from 3.82 to 3.39 Å.", "The crystal's gap in r²SCAN+rVV10 is 1.66 eV, and the vacancy leaves 2.0 electrons in it, about 0.5 eV above the valence band.", "A learned potential (PET-OMat) gave DFT its first guesses, and found no other low minimum by pushing the atoms around this vacancy. Also relaxed: S2 from a pushed guess, 0.21 eV higher (its largest move is Sb's 0.60 Å and its highest filled level lies about 0.7 eV above the valence band); S2 from its first guess, 0.44 eV higher (its largest move is Sb's 0.66 Å, its tightest new contact is S–Sb at 2.49 Å and its highest filled level lies about 0.9 eV above the valence band); S1 from a pushed guess, 0.46 eV higher (its largest move is In's 0.87 Å and its highest filled level lies about 0.6 eV above the valence band); S1 from its first guess, 0.68 eV higher.", "The remaining notes are on the crystal's structure and ground state.", "Learned potentials relaxed some other structures of this formula and put them higher, and DFT didn't calculate them, so one may still be lower."]}, "run_times": {"this_property": ["The learned potential PET-OMat, relaxations of a supercell with a vacancy (59 atoms, 3 defect positions): 80 s on 16 vCPUs (AMD EPYC).", "r²SCAN+rVV10 relaxation in a fixed cell, 8 runs (6 k-points): from 2.8 min (59 atoms, 6 steps) to 50 min (59 atoms, 35 steps) on 16 vCPUs, summing to 2.0 h.", "r²SCAN+rVV10 single point, 18 runs (59 atoms): from 65 s (6 k-points) to 5.0 min (6 k-points, spin-polarised) on 16 vCPUs, summing to 45 min.", "r²SCAN+rVV10 single point, 2 runs (20 atoms): 40 s (18 k-points) and 82 s (54 k-points) on 4 vCPUs (Intel Xeon).", "Together these used 45 vCPU-hours.", "Its runs, timed or not, include those on the perfect crystal, but not any shared ones behind its element's energy."]}}